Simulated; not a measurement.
{"formula": "MgSiP2", "space_group": "Pna2_1", "property": "point defect", "of": {"defect": "Si on Mg's site"}, "method": {"name": "HSE06 supercell at one k-point, with the atoms held where r²SCAN left them after a search in PBEsol, and corrected for its size", "program": "VASP 6.6.1, with our DFT code for the band gap and the permittivities, and pydefect 0.10.1 for the correction"}, "notes": ["Charges from +2 to 0 were calculated, in a supercell of 64 atoms whose images lie 12.2 Å apart. There, at one mean-value k-point, away from Γ, VASP relaxed eleven defect structures with PBEsol, and then, with r²SCAN, the best at each charge that the defect held. A relaxation stops, often at its first step in the second functional, once it is predicted to gain under 4 meV more in the first or 8 meV in the second, and that gain is counted. One that runs out of steps may have up to 50 meV left. The size correction (after Kumagai and Oba) uses a static permittivity of 9.7 to 10.4 by axis.", "Only the nearest neighbours are listed, so longer bonds may be left out.", "The remaining notes are on the crystal's structure and ground state.", "The gap in r²SCAN is typically 20 to 30% too narrow, by our tests."], "caution": "Some of these results are doubtful; see the notes after them.", "values": {"host_band_gap_eV": 2.54, "stable_charges": [2, 1, 0], "further_charges_may_be_stable": true, "transition_levels": [{"charges": "+2/+1", "above_valence_band_eV": 1.31, "below_conduction_band_eV": 1.23}, {"charges": "+1/0", "above_valence_band_eV": 1.59, "below_conduction_band_eV": 0.96}]}, "structure": {"cell": {"a": 6.574, "b": 8.04, "c": 6.349}, "sites": [["Mg", "4a", 0.0881, 0.1205, 0], ["Si", "4a", 0.0694, 0.626, 0.0038], ["P", "4a", 0.0524, 0.6072, 0.3593], ["P", "4a", 0.1029, 0.1458, 0.3997]], "relaxed_in": "r²SCAN", "starting_structure": "a calculated one from the Alexandria database"}, "ground_state": {"method": "r²SCAN", "program": "our DFT code", "energy_above_hull_meV_per_atom": 0, "magnetic_order": "none"}, "notes_on_the_results": {"notes": ["VASP then ran HSE06 on three of the defect's structures and on the perfect cell, with the atoms held. Those are the states that were stable in r²SCAN or might become so, and the hybrid hasn't tested any other charge. The valence-band top is the perfect cell's highest level, moved by r²SCAN's step from its k-point to the true top, and the gap of 2.5 eV is HSE06's by our DFT code.", "As the Fermi level rises through the gap, the defect's charge goes from +2 to +1, then 0. (+2/+1) lies 1.31 eV above the valence-band top and 1.23 eV below the conduction-band bottom. (+1/0) lies 1.59 eV above the valence-band top and 0.96 eV below the conduction-band bottom. No negative state was found to be stable in the gap.", "Counting from the valence-band top, the study from r²SCAN's energies, in the same gap, has (+2/+1) at 1.30 eV; (+1/0) at 1.63 eV.", "At a charge of +2, it has 4 P at 2.31 to 2.37 Å, where Mg had 4 P at 2.53 to 2.56 Å. At a charge of +1, with one unpaired electron and 48% of the atoms' spin on one Si and one P, it has 4 P at 2.32 to 2.40 Å, where Mg had 4 P at 2.53 to 2.56 Å. At a charge of 0, it has 4 P at 2.37 to 2.47 Å, where Mg had 4 P at 2.53 to 2.56 Å.", "No run was made at a negative charge, since the search stops where PBEsol shows no level of the defect's own for more electrons, so such a state isn't ruled out.", "HSE06 often makes so wide a gap too narrow, by a few tenths of an eV or, in the widest, by over 2 eV, so levels may lie further from one edge or both than is given, and one just inside the true gap may be missed.", "Another form of this crystal is 2 meV per atom lower, so this one may be unstable to a distortion that this supercell can't hold."], "on_the_method": {"known_error": "This sort of defect wasn't checked systematically, but donors' levels deeper than 0.1 eV were 0.3 eV from measured ones on average, and anion vacancies' 0.5 eV."}}, "run_times": {"this_property": ["Our DFT code, r²SCAN single point (16 atoms, 36 k-points): 12 s on 4 vCPUs (AMD EPYC).", "Our DFT code, HSE06 single point with band energies (16 atoms, 36 k-points, bands at 6 k-points): 2.0 min on 16 vCPUs (AMD EPYC).", "Our DFT code, r²SCAN single point with band energies (16 atoms, 64 k-points, bands at 4 k-points): 15 s on 4 vCPUs (AMD EPYC).", "Our DFT code, r²SCAN DFPT Γ-point phonons, permittivity and Born charges with their ground state (16 atoms, 48 k-points, 180-point k-mesh for the density and further k-points of its own for the field's response): 90 s on 16 vCPUs (AMD EPYC).", "pydefect, finite-size charge corrections, 10 runs: 2 to 3 s each on 4 vCPUs, summing to 21 s.", "Its runs, timed or not, include those on the perfect crystal, and the semilocal search for the defect's structures."]}}